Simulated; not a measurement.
{"formula": "C17H15N2O3P", "space_group": "P-1", "property": "electric field gradients and quadrupole couplings", "method": {"name": "r²SCAN+rVV10", "program": "dft", "known_error": "In our tests on 74 crystals, 83 quadrupole couplings of various elements lay typically 10% from the measured ones, and within 25% four times in five, though small ones can be far off."}, "notes": ["The gradients are for atoms at rest. Vzz is the tensor's principal value of largest size. A coupling is the size of eQVzz/h, for the isotope's tabulated quadrupole moment Q (Stone, IAEA, INDC(NDS)-0833, 2021). A site's number counts its element's sites in the structure's order.", "Our tests had no ²H, and no ¹⁴N in a molecule. Where water or a CH₃, NH₃ or NH₄ group turns, a measured coupling is an average, and can be far smaller.", "The remaining notes are on the crystal's structure and ground state.", "In a crystal of molecules, the gap in r²SCAN+rVV10 was typically 35 to 45% narrower than by G₀W₀ in our tests."], "values": {"sites": {"C1": {"Vzz_1e21_V_per_m2": 2.32, "asymmetry": 0.35}, "C2": {"Vzz_1e21_V_per_m2": 3.38, "asymmetry": 0.11}, "C3": {"Vzz_1e21_V_per_m2": -3.58, "asymmetry": 0.7}, "C4": {"Vzz_1e21_V_per_m2": 3.1, "asymmetry": 0.12}, "C5": {"Vzz_1e21_V_per_m2": 2.01, "asymmetry": 0.32}, "C6": {"Vzz_1e21_V_per_m2": 3.11, "asymmetry": 0.07}, "C7": {"Vzz_1e21_V_per_m2": 3.25, "asymmetry": 0.15}, "C8": {"Vzz_1e21_V_per_m2": 3.11, "asymmetry": 0.07}, "C9": {"Vzz_1e21_V_per_m2": 2.18, "asymmetry": 0.49}, "C10": {"Vzz_1e21_V_per_m2": 3.13, "asymmetry": 0.02}, "C11": {"Vzz_1e21_V_per_m2": 3.31, "asymmetry": 0.13}, "C12": {"Vzz_1e21_V_per_m2": 2.53, "asymmetry": 0.19}, "C13": {"Vzz_1e21_V_per_m2": 3.19, "asymmetry": 0.12}, "C14": {"Vzz_1e21_V_per_m2": 3.27, "asymmetry": 0.05}, "C15": {"Vzz_1e21_V_per_m2": 3.41, "asymmetry": 0.05}, "C16": {"Vzz_1e21_V_per_m2": 3.47, "asymmetry": 0.52}, "C17": {"Vzz_1e21_V_per_m2": 3.12, "asymmetry": 0.45}, "H1": {"Vzz_1e21_V_per_m2": 2.84, "asymmetry": 0.11, "isotope": "2H", "quadrupole_coupling_size_MHz": 0.196, "highest_NQR_line_MHz": 0.152}, "H2": {"Vzz_1e21_V_per_m2": 2.97, "asymmetry": 0.06, "isotope": "2H", "quadrupole_coupling_size_MHz": 0.205, "highest_NQR_line_MHz": 0.157}, "H3": {"Vzz_1e21_V_per_m2": 2.84, "asymmetry": 0.05, "isotope": "2H", "quadrupole_coupling_size_MHz": 0.197, "highest_NQR_line_MHz": 0.15}, "H4": {"Vzz_1e21_V_per_m2": 2.84, "asymmetry": 0.06, "isotope": "2H", "quadrupole_coupling_size_MHz": 0.196, "highest_NQR_line_MHz": 0.15}, "H5": {"Vzz_1e21_V_per_m2": 2.77, "asymmetry": 0.06, "isotope": "2H", "quadrupole_coupling_size_MHz": 0.191, "highest_NQR_line_MHz": 0.146}, "H6": {"Vzz_1e21_V_per_m2": 2.86, "asymmetry": 0.06, "isotope": "2H", "quadrupole_coupling_size_MHz": 0.198, "highest_NQR_line_MHz": 0.152}, "H7": {"Vzz_1e21_V_per_m2": 3.53, "asymmetry": 0.21, "isotope": "2H", "quadrupole_coupling_size_MHz": 0.244, "highest_NQR_line_MHz": 0.196}, "H8": {"Vzz_1e21_V_per_m2": 2.78, "asymmetry": 0.07, "isotope": "2H", "quadrupole_coupling_size_MHz": 0.192, "highest_NQR_line_MHz": 0.148}, "H9": {"Vzz_1e21_V_per_m2": 2.87, "asymmetry": 0.06, "isotope": "2H", "quadrupole_coupling_size_MHz": 0.199, "highest_NQR_line_MHz": 0.152}, "H10": {"Vzz_1e21_V_per_m2": 2.89, "asymmetry": 0.04, "isotope": "2H", "quadrupole_coupling_size_MHz": 0.2, "highest_NQR_line_MHz": 0.152}, "H11": {"Vzz_1e21_V_per_m2": 2.87, "asymmetry": 0.06, "isotope": "2H", "quadrupole_coupling_size_MHz": 0.198, "highest_NQR_line_MHz": 0.152}, "H12": {"Vzz_1e21_V_per_m2": 2.99, "asymmetry": 0.05, "isotope": "2H", "quadrupole_coupling_size_MHz": 0.207, "highest_NQR_line_MHz": 0.157}, "H13": {"Vzz_1e21_V_per_m2": 2.84, "asymmetry": 0.04, "isotope": "2H", "quadrupole_coupling_size_MHz": 0.196, "highest_NQR_line_MHz": 0.149}, "H14": {"Vzz_1e21_V_per_m2": 2.91, "asymmetry": 0.06, "isotope": "2H", "quadrupole_coupling_size_MHz": 0.201, "highest_NQR_line_MHz": 0.154}, "H15": {"Vzz_1e21_V_per_m2": 2.82, "asymmetry": 0.25, "isotope": "2H", "quadrupole_coupling_size_MHz": 0.195, "highest_NQR_line_MHz": 0.158}, "P": {"Vzz_1e21_V_per_m2": 3.47, "asymmetry": 0.19}, "O1": {"Vzz_1e21_V_per_m2": 13.6, "asymmetry": 0.08, "isotope": "17O", "quadrupole_coupling_size_MHz": 8.39, "highest_NQR_line_MHz": 2.51}, "O2": {"Vzz_1e21_V_per_m2": 7.61, "asymmetry": 0.31, "isotope": "17O", "quadrupole_coupling_size_MHz": 4.71, "highest_NQR_line_MHz": 1.39}, "O3": {"Vzz_1e21_V_per_m2": -14.8, "asymmetry": 0.28, "isotope": "17O", "quadrupole_coupling_size_MHz": 9.17, "highest_NQR_line_MHz": 2.71}, "N1": {"Vzz_1e21_V_per_m2": -12.4, "asymmetry": 0.62, "Vzz_axis": "at 77° to the line to its nearest atom, an H", "isotope": "14N", "quadrupole_coupling_size_MHz": 6.1, "highest_NQR_line_MHz": 5.53}, "N2": {"Vzz_1e21_V_per_m2": -10.6, "asymmetry": 0.8, "Vzz_axis": "at 82° to the line to its nearest atom, an H", "isotope": "14N", "quadrupole_coupling_size_MHz": 5.25, "highest_NQR_line_MHz": 4.99}}}, "structure": {"cell": {"a": 8.053, "b": 8.653, "c": 11.001, "alpha": 78.79, "beta": 84.88, "gamma": 74.46}, "sites": [["C", "2i", 0.015, 0.1553, 0.1095], ["C", "2i", 0.0409, 0.69, 0.9621], ["C", "2i", 0.0795, 0.4637, 0.7091], ["C", "2i", 0.1058, 0.9268, 0.8309], ["C", "2i", 0.1182, 0.5861, 0.6224], ["C", "2i", 0.2161, 0.6141, 0.9705], ["C", "2i", 0.2287, 0.9774, 0.3932], ["C", "2i", 0.239, 0.9946, 0.515], ["C", "2i", 0.2668, 0.0945, 0.2957], ["C", "2i", 0.2808, 0.8521, 0.8415], ["C", "2i", 0.2858, 0.1284, 0.5403], ["C", "2i", 0.2992, 0.5622, 0.6228], ["C", "2i", 0.3121, 0.2294, 0.3216], ["C", "2i", 0.3213, 0.2463, 0.4436], ["C", "2i", 0.3357, 0.6947, 0.9088], ["C", "2i", 0.3593, 0.4269, 0.7098], ["C", "2i", 0.4639, 0.658, 0.2564], ["H", "2i", 0.0391, 0.5708, 0.2611], ["H", "2i", 0.0278, 0.68, 0.5644], ["H", "2i", 0.0548, 0.3694, 0.9897], ["H", "2i", 0.0627, 0.0479, 0.7762], ["H", "2i", 0.1939, 0.8723, 0.3734], ["H", "2i", 0.2104, 0.9034, 0.5904], ["H", "2i", 0.2306, 0.8511, 0.0684], ["H", "2i", 0.2586, 0.4918, 0.0236], ["H", "2i", 0.2944, 0.1416, 0.6354], ["H", "2i", 0.3387, 0.3225, 0.2468], ["H", "2i", 0.3758, 0.9152, 0.7974], ["H", "2i", 0.377, 0.6332, 0.5647], ["H", "2i", 0.352, 0.3538, 0.4618], ["H", "2i", 0.4726, 0.6381, 0.9154], ["H", "2i", 0.4554, 0.1941, 0.8994], ["P", "2i", 0.2414, 0.0849, 0.137], ["O", "2i", 0.2248, 0.3653, 0.7635], ["O", "2i", 0.3426, 0.184, 0.0505], ["O", "2i", 0.3408, 0.6112, 0.31], ["N", "2i", 0.2816, 0.8863, 0.1364], ["N", "2i", 0.4477, 0.7941, 0.1665]], "relaxed_in": "r²SCAN+rVV10", "starting_structure": "a measured one from the Crystallography Open Database"}, "ground_state": {"method": "r²SCAN+rVV10", "program": "dft", "energy_above_hull_meV_per_atom": 277, "magnetic_order": "none"}, "notes_on_the_results": {"notes": ["By Löwdin's projections, N1's p orbital along the axis of Vzz holds 1.78 electrons, and the two across it 1.20 each on average; N2's p orbital along the axis of Vzz holds 1.66 electrons, and the two across it 1.17 each on average. These counts move charge from anions to cations, so they compare only between sites with like neighbours, and to about 0.03 electron. In our tests such counts followed large changes of a gradient, but not always those of about 10%."]}, "run_times": {"this_property": ["r²SCAN+rVV10 single point with electric field gradients (76 atoms, 60 k-points): 35 s on 16 vCPUs (Intel Xeon).", "r²SCAN+rVV10 single point (76 atoms, 60 k-points): 49 s on 16 vCPUs (AMD EPYC).", "Together these used 22 vCPU-minutes."]}}